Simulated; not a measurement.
{"formula": "ZnAl2Te4", "space_group": "I-4", "property": "surface energy and band edges", "of": {"face": "(1 0 1)", "terminations": ["Te, with Al at 0.77 Å, Te at 1.57 Å and Al at 2.11 Å beneath it as cut", "Zn, with Te at 0.71 Å beneath it as cut"]}, "method": {"name": "r²SCAN+rVV10 on a slab", "program": "dft"}, "notes": ["The cut breaks 5.0 Zn–Te (2.65 Å) and 2.5 Al–Te (2.63 Å) bonds per nm², for the two new faces together.", "The slab's two sides differ, so its energy and stress are their means, and any pair of numbers is in the order of the terminations.", "The slab is bare and stoichiometric. A learned potential (PET-OMat) chose its cut.", "The values leave out spin–orbit coupling.", "The remaining notes are on the crystal's structure and ground state.", "The gap in r²SCAN+rVV10 is typically 20 to 30% too narrow, by our tests.", "With spin–orbit coupling a gap in r²SCAN+rVV10 is usually too narrow, so it needn't be nearer the real one than the gap without."], "caution": "Some of these results are doubtful; see the notes after them.", "values": {"mean_surface_energy_J_per_m2": null, "ionisation_energy_eV": null, "electron_affinity_eV": null}, "structure": {"cell": {"a": 6, "c": 11.829}, "sites": [["Zn", "2a", 0, 0, 0], ["Al", "2b", 0, 0, 0.5], ["Al", "2c", 0, 0.5, 0.25], ["Te", "8g", 0.2349, 0.2617, 0.6328]], "relaxed_in": "r²SCAN+rVV10", "starting_structure": "a calculated one from the Materials Project", "slab": {"atoms": 28, "thickness_A": 21.4, "surface_cell": {"a": 6.0, "b": 7.28, "gamma": 114.3}}}, "ground_state": {"method": "r²SCAN+rVV10", "program": "dft", "energy_above_hull_meV_per_atom": 0, "magnetic_order": "none"}, "notes_on_the_results": {"notes": ["As cut, the slab has an electric field inside, from a polar cut or from charge that passes between its sides, and it wasn't relaxed. Another termination of this face needn't have one. Such a field tilts a slab's levels, and makes its energy depend on its thickness. So its figures are unreliable, and none is given as a value."], "on_the_method": {"known_error": "None applies, since it gives no value."}}, "run_times": {"this_property": ["The learned potential PET-OMat, first guess at the structure, which DFT may not use (7 atoms): 9 s on 4 vCPUs (AMD EPYC).", "The learned potential PET-OMat, screening and relaxations of candidate slabs, 4 runs (at most 128 atoms): from 41 s (1 face) to 6.2 min (14 faces) on 16 vCPUs, summing to 9.7 min.", "r²SCAN+rVV10 single point, 28 runs: from 11 s (14 atoms, 36 k-points) to 5.5 min (84 atoms, 25 k-points, cell with vacuum) on 16 vCPUs (AMD EPYC), summing to 34 min.", "r²SCAN+rVV10 single point, 7 runs: from 9 s (7 atoms, 72 k-points) to 50 s (7 atoms, 1,024 k-points) on 4 vCPUs, summing to 2.2 min.", "r²SCAN+rVV10 relaxation in a fixed cell, 8 runs (cell with vacuum): from 31 s (28 atoms, 6 k-points, 5 steps) to 2.5 min (84 atoms, 4 k-points, 6 steps) on 16 vCPUs (AMD EPYC), summing to 12 min.", "r²SCAN+rVV10 single point with band energies, 4 runs (cell with vacuum): from 1.7 min (42 atoms, 8 k-points, bands at 18 k-points) to 4.3 min (84 atoms, 9 k-points, bands at 14 k-points) on 16 vCPUs (AMD EPYC), summing to 14 min.", "r²SCAN+rVV10 single point with band energies, 2 runs (7 atoms, bands at 1 k-point): 5 s (32 k-points) and 10 s (4×4×4 k-mesh) on 4 vCPUs (AMD EPYC).", "HSE06 single point with band energies (7 atoms, 4×4×4 k-mesh, bands at 2 k-points): 20 s on 16 vCPUs (AMD EPYC).", "HSE06 single point, 2 runs (cell with vacuum): 12 min (28 atoms, 6 k-points) and 25 min (56 atoms, 2 k-points) on 16 vCPUs.", "HSE06 single point, 2 runs (56 atoms, 4 k-points, cell with vacuum): 44 to 51 min each on 32 vCPUs (AMD EPYC).", "Together these used 80 vCPU-hours.", "These runs were for 8 cuts of its faces together."]}}